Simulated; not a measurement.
{"formula": "Rb2SrPaS4", "space_group": "P2/m", "property": "electric field gradients and quadrupole couplings", "method": {"name": "r²SCAN+rVV10", "program": "dft", "known_error": "In our tests on 74 crystals, none a known magnet or with a U, 83 quadrupole couplings lay typically 10% from the measured ones, but small ones can be far off, and in four salts with nearly degenerate d orbitals Fe's Mössbauer splittings were mostly 1.6 to 3 times too large."}, "notes": ["The gradients are for atoms at rest. Vzz is the tensor's principal value of largest size. A coupling is the size of eQVzz/h, for the isotope's tabulated quadrupole moment Q (Stone, IAEA, INDC(NDS)-0833, 2021). A site's number counts its element's sites in the structure's order.", "Spin–orbit coupling is left out, which can move the gradients at and beside Pa. In our tests it moved some heavy elements' by next to nothing, and Bi's in Bi₂Se₃ by over half.", "The gradients are those of the magnetic state, whose order, uneven filling of the orbitals or slight distortion can give a site a gradient or an asymmetry that the structure's symmetry forbids. Where it makes a site's atoms differ, the largest is given. An NQR line leaves out the hyperfine field of that order, which would split it.", "The remaining notes are on the crystal's structure and ground state.", "Few compounds of Pa have been made, so a missing competing phase is likelier than usual.", "A partly filled 5f shell has several states in r²SCAN, and a calculation can end in one that is up to 0.1 eV per atom above the lowest, with another gap and another ranking of the magnetic orders.", "r²SCAN puts the filled 5f levels of protactinium too high and the empty ones too low, so the real gap may be much wider than r²SCAN's.", "With spin–orbit coupling a gap in r²SCAN+rVV10 is usually too narrow, so it needn't be nearer the real one than the gap without.", "r²SCAN+rVV10 can choose the wrong magnetic order, or give one to a crystal that really has none."], "caution": "Some of these results are doubtful; see the notes after them.", "structure": {"cell": {"a": 7.355, "b": 4.233, "c": 7.968, "beta": 107.75}, "sites": [["Rb", "1a", 0, 0, 0], ["Rb", "1e", 0.5, 0.5, 0], ["Sr", "1f", 0, 0.5, 0.5], ["Pa", "1g", 0.5, 0, 0.5], ["S", "2m", 0.2592, 0, 0.6995], ["S", "2n", 0.2864, 0.5, 0.3032]], "relaxed_in": "r²SCAN+rVV10", "starting_structure": "a calculated one from the Alexandria database"}, "values": {"sites": {"Rb1": {"Vzz_1e21_V_per_m2": -4.14, "asymmetry": 0.44, "Vzz_axis": "at 45° to its shortest bond (to S)", "isotope": "87Rb", "quadrupole_coupling_size_MHz": 13.4, "highest_NQR_line_MHz": 6.9}, "Rb2": {"Vzz_1e21_V_per_m2": -6.3, "asymmetry": 0.4, "Vzz_axis": "at 43° to its shortest bond (to S)", "isotope": "87Rb", "quadrupole_coupling_size_MHz": 20.3, "highest_NQR_line_MHz": 10.4}, "Sr": {"Vzz_1e21_V_per_m2": 4.1, "asymmetry": 0.46, "isotope": "87Sr", "quadrupole_coupling_size_MHz": 30.2, "highest_NQR_line_MHz": 4.95}, "Pa": {"Vzz_1e21_V_per_m2": null}, "S1": {"Vzz_1e21_V_per_m2": -0.9, "asymmetry": 0.34, "isotope": "33S", "quadrupole_coupling_size_MHz": 1.5, "highest_NQR_line_MHz": 0.766}, "S2": {"Vzz_1e21_V_per_m2": -1.87, "asymmetry": 0.15, "isotope": "33S", "quadrupole_coupling_size_MHz": 3.14, "highest_NQR_line_MHz": 1.57}}}, "ground_state": {"method": "r²SCAN+rVV10", "program": "dft", "energy_above_hull_meV_per_atom": 0, "magnetic_order": "ferromagnetic", "kind_of_order_is_decided_in_this_method": false}, "notes_on_the_results": {"notes": ["In 10²¹ V/m², Vzz comes out as +20.6 (asymmetry 0.95) at Pa. That isn't given as a value, since the f shell may be partly filled, and this calculation can't be relied on for which of its orbitals are filled.", "Where the asymmetry is near 1, Vzz's sign and axis say little.", "The remaining notes are on the crystal's structure and ground state.", "The ground state's moments on protactinium are the spins alone, without the orbital moments that spin–orbit coupling brings. The real moments on protactinium, and their order, may be quite different, or they may vanish.", "The magnetic order is undecided, since the lowest states are too close to rank with confidence.", "The magnetic order is in doubt, since the runs that ranked the orders may have filled the orbitals differently."]}, "run_times": {"this_property": ["r²SCAN+rVV10 single point with electric field gradients (8 atoms, 384 k-points, spin-polarised): 63 s on 16 vCPUs (Intel Xeon)."]}}